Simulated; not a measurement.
{"formula": "CaSeO3", "space_group": "P2_1/c", "property": "Seebeck coefficient against doping and temperature", "of": {"carriers": "electrons"}, "method": {"name": "Boltzmann equation at a constant relaxation time, on r²SCAN's bands with spin–orbit coupling", "program": "The DFT code and BoltzTraP2 26.3.1"}, "notes": ["BoltzTraP2 interpolated the bands from 261 k-points that symmetry leaves distinct, and misses further points near the edges by about 1 meV.", "Each mass is that of one parabolic band with as many electrons and the same conductivity or Seebeck coefficient.", "The values without an axis are for grains of all orientations side by side. In so low a symmetry the axes are the conductivity's principal ones, which are found anew at each doping and temperature.", "While one sign of carrier conducts, the coefficient depends on how the relaxation time changes with energy, and not on its length. The second set of values has scattering in proportion to the density of states, which in doped crystals missed measurements by more, nearly always falling short, and sometimes had the wrong sign.", "The highest power factor is sought among the dopings of 10¹⁷ to 10²¹ per cm³ that give the coefficient the carriers' own sign, and leave the Fermi level within 0.5 eV of the gap.", "Doping only moves the Fermi level in the static crystal's bands, which is crude at 10²¹ per cm³. Phonon drag and polarons are left out, and whether the crystal can be so doped or so heated isn't calculated.", "The remaining notes are on the crystal's structure and ground state.", "The gap in r²SCAN is typically 20 to 30% too narrow, by our tests."], "caution": "Some of these results are doubtful; see the notes after them.", "structure": {"cell": {"a": 6.4, "b": 6.795, "c": 8.184, "beta": 127.21}, "sites": [["Ca", "4e", 0.1502, 0.1282, 0.3757], ["Se", "4e", 0.3548, 0.6624, 0.5976], ["O", "4e", 0.0862, 0.6853, 0.9812], ["O", "4e", 0.2108, 0.028, 0.9307], ["O", "4e", 0.3972, 0.5837, 0.8129]], "relaxed_in": "r²SCAN", "starting_structure": "a calculated one from the Materials Project"}, "values": {"net_doping_per_cm3": [1e+18, 1e+19, 1e+20, 1e+21], "seebeck_coefficient_microvolt_per_K": {"300 K": [-598, -400, -206, -69], "600 K": [-685, -486, -291, -121], "900 K": [-736, -538, -341, -156]}, "seebeck_coefficient_with_scattering_by_density_of_states_microvolt_per_K": {"300 K": [-563, -366, -174, -11], "600 K": [-631, -433, -236, -55], "900 K": [-676, -478, -280, -93]}, "seebeck_coefficient_by_axis_microvolt_per_K": {"best conducting": {"300 K": [-596, -398, -205, -75], "600 K": [-689, -491, -296, -132], "900 K": [-746, -548, -351, -166]}, "second": {"300 K": [-593, -395, -200, -50], "600 K": [-668, -470, -273, -89], "900 K": [-709, -510, -313, -124]}, "third": {"300 K": [-624, -426, -233, -89], "600 K": [-716, -518, -322, -145], "900 K": [-764, -565, -368, -177]}}, "conductivity_over_relaxation_time_1e18_per_ohm_m_s": {"300 K": [0.019, 0.19, 1.8, 15], "600 K": [0.016, 0.16, 1.6, 14], "900 K": [0.013, 0.13, 1.3, 11]}, "conductivity_over_relaxation_time_by_axis_1e18_per_ohm_m_s": {"best conducting": {"300 K": [0.029, 0.29, 2.9, 25], "600 K": [0.026, 0.25, 2.5, 22], "900 K": [0.022, 0.22, 2.1, 19]}, "second": {"300 K": [0.022, 0.22, 2.1, 15], "600 K": [0.018, 0.18, 1.7, 12], "900 K": [0.013, 0.13, 1.3, 9.7]}, "third": {"300 K": [0.0051, 0.052, 0.54, 6.1], "600 K": [0.0057, 0.057, 0.58, 5.8], "900 K": [0.0054, 0.054, 0.54, 5.2]}}, "fermi_level_above_the_conduction_band_bottom_eV": {"300 K": [-0.12, -0.06, 0.01, 0.14], "600 K": [-0.29, -0.17, -0.05, 0.12], "900 K": [-0.49, -0.31, -0.13, 0.08]}, "conductivity_mass_in_electron_masses": {"300 K": [1.5, 1.5, 1.5, 1.8], "600 K": [1.7, 1.7, 1.8, 2.1], "900 K": [2.1, 2.1, 2.1, 2.5]}, "seebeck_mass_in_electron_masses": {"300 K": [2.2, 2.2, 2.2, 2.4], "600 K": [2.2, 2.2, 2.2, 2.3], "900 K": [2.2, 2.2, 2.2, 2.1]}, "highest_power_factor_over_relaxation_time_1e10_W_per_m_K2_s": {"300 K": 8.3, "600 K": 21, "900 K": 28}, "doping_at_that_power_factor_per_cm3": {"300 K": 2e+20, "600 K": 6e+20, "900 K": 8e+20}, "seebeck_coefficient_at_that_power_factor_microvolt_per_K": {"300 K": -155, "600 K": -150, "900 K": -173}, "gap_of_these_bands_eV": 4.81}, "ground_state": {"method": "r²SCAN", "program": "dft", "energy_above_hull_meV_per_atom": 0, "magnetic_order": "none"}, "notes_on_the_results": {"notes": ["The bands have a gap of 4.81 eV, against a gap of 4.82 eV without spin–orbit coupling.", "Within 0.3 eV of their bottom, the conduction bands have minima at Γ (one valley) and at the zone-boundary point k = (0.5, 0, 0) (one valley, 0.15 eV higher). Here k is in the reciprocal axes of the conventional cell. Valleys with a barrier of under 15 meV between them count as one.", "The remaining notes are on the crystal's structure and ground state.", "Learned potentials relaxed some other structures of this formula and put them higher, and DFT didn't calculate them, so one may still be lower."], "on_the_method": {"known_error": "In our only tests with gaps over 1 eV in r²SCAN, on three oxides and TiCoSb, whose gaps reach 2.2 eV, it fell short of all 14 measured coefficients, typically by a third."}}, "run_times": {"this_property": ["r²SCAN+SOC single point with band energies, 4 runs (20 atoms, 36 k-points): from 25 s (bands at 13 k-points) to 1.8 min (bands at 119 k-points) on 16 vCPUs (AMD EPYC), summing to 4.0 min.", "BoltzTraP2, band interpolation and Boltzmann transport (20 atoms, 17 bands, 261 irreducible k-points): 4 s on 4 vCPUs (AMD EPYC).", "BoltzTraP2, band interpolation and search for valleys (20 atoms, 17 bands, 261 irreducible k-points): 2 s on 4 vCPUs (AMD EPYC).", "Together these used 65 vCPU-minutes."]}}